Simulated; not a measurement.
{"material": "amorphous Mg₀.₆P₀.₄O₁.₆ on monolayer WS₂", "family": "amorphous insulators on monolayer channels", "design": {"channel": "WS2", "host": "Mg", "guest": "P", "share": 0.4, "nitrogen": 0}, "what": "one periodic stack of amorphous Mg₀.₆P₀.₄O₁.₆ and monolayer WS₂, with two interfaces", "formula": "Mg30W12H8O84P20S24", "method": "A stack is periodic, with one perfect trigonal prismatic sheet of 12 formula units between the two faces of a film of the insulator. The film was melted and quenched alone by the learned potential PET-MAD, with every mass set to 25 u, and four hydrogens on each face, which extra anions balance (two H₂O in an oxide). Restraints kept it within 21 Å, the anions apart, and each hydrogen on an anion near its face. That potential, with D3's dispersion, laid the sheet on the film and set the stack's height. Then r²SCAN+rVV10 relaxed its atoms for up to about eight steps at Γ, and r²SCAN at one other k-point lined up the sheet and the film's middle by the potentials at their atoms. The insulator's edges are medians over 6 cells of the glass alone, which PET-MAD quenched and r²SCAN relaxed. They are from PBE0 with 1/ε∞ of exact exchange, in one snapshot of PET-MAD's zero-point and 300 K vibrations. The sheet is cut from the 2H crystal, as r²SCAN+rVV10 relaxes that. Its edges are the free sheet's in HSE06, each moved as spin–orbit coupling moves r²SCAN's. The code is our DFT code, but for the crystal, the spin–orbit shifts and the glass's ε∞, which are VASP's.", "check_against_measurements": {"summary": "This method failed its check, against 20 barriers for holes by photoemission on MoS₂ and WS₂ of one or more layers. A change of insulator was 1.31 eV off (root mean square), where 0.5 was allowed and predicting no change gives 1.28. The values were 1.0 eV off, and the worst, one each of TiO₂ and ZnO, 2.5 eV. Three changes of channel on silica were 0.95 eV off, against 0.57. Six conduction edges by internal photoemission were from 0.4 eV too low to 1.4 eV too high. These figures are from before hydrogen was tethered to the anions in the melt. The channel's gap, which the barrier for electrons subtracts, is unchecked, as are the density, the permittivity and the bonds.", "properties": {}}, "caveats": ["The barriers rest on the dipoles of the film's faces, which the potential and the assumed amount of hydrogen set, and the standard errors leave that out. The potential feels no long-range field, and nothing keeps a film unpolarised. So a stack's barriers are for the film's middle, between faces whose own can differ by 2 eV. An insulator that is grown on a sheet may meet it quite differently, and its screening of the sheet's gap isn't included.", "A stack has a gap if r²SCAN gives it over 0.3 eV at its one k-point. The others are averaged in, and the mean is unsound if they are the majority.", "By our own rule, a cell is partly crystallised if its cations' strongest Bragg peak is over half a perfect crystal's. Glassy ones have 0.15 to 0.4 of it, and some lie between.", "The hybrid's gaps of these glasses can miss those of real films by about 2 eV either way. Silica's is 9.9 eV against a measured 8.9 (Afanas'ev and Stesmans, 2000).", "The quick quench leaves defects in some films, such as molecules of water, or silicon with under four anions."], "this_stack": {"electron_barrier_ev": 4.009, "hole_barrier_ev": 2.309, "r2scan_gap_at_one_k_point_ev": 0.007}, "mean_of_all_stacks": {"electron_barrier_ev": 3.251, "hole_barrier_ev": 3.06, "percent_with_a_gap": 62.5}, "partly_crystallised": false, "strongest_bragg_peak_of_the_cations": 0.258, "closest_pair_across_without_hydrogen": {"atoms": "S–O", "angstrom": 2.85}, "hydrogens_on_no_anion": 0, "oxygens_with_two_or_more_hydrogens": 1, "quench_ps": 15.0, "structure_from_learned_potential": {"lattice_angstrom": [[10.97, 0.0, 0.0], [-5.485, 9.5, 0.0], [0.0, 0.0, 26.015]], "sites_fractional": [["W", 0.1639, 0.6597, 0.0602], ["S", 0.832, 0.3283, 0.0004], ["S", 0.8297, 0.3253, 0.1204], ["W", 0.331, 0.993, 0.0603], ["S", 0.9967, 0.6595, 0.0003], ["S", 0.9987, 0.6607, 0.1204], ["W", 0.1637, 0.1602, 0.0616], ["S", 0.8308, 0.8262, 0.0003], ["S", 0.8309, 0.8286, 0.1204], ["W", 0.3316, 0.494, 0.0614], ["S", 0.9997, 0.1612, 0.0007], ["S", 0.9953, 0.159, 0.1208], ["W", 0.497, 0.8257, 0.059], ["S", 0.1655, 0.4927, 0.0008], ["S", 0.1643, 0.4942, 0.1209], ["W", 0.4988, 0.3267, 0.0624], ["S", 0.1638, 0.9943, 0.001], ["S", 0.1636, 0.9925, 0.1203], ["W", 0.6642, 0.6603, 0.0608], ["S", 0.3333, 0.3263, 0.0037], ["S", 0.3303, 0.3272, 0.1221], ["W", 0.8307, 0.9935, 0.0598], ["S", 0.4968, 0.6574, 0.0001], ["S", 0.4982, 0.6625, 0.1204], ["W", 0.6642, 0.16, 0.0596], ["S", 0.3299, 0.8266, 0.9997], ["S", 0.3322, 0.8264, 0.1195], ["W", 0.8313, 0.4938, 0.061], ["S", 0.4972, 0.1613, 0.0008], ["S", 0.4981, 0.1575, 0.1209], ["W", 0.9965, 0.8258, 0.0605], ["S", 0.6637, 0.4923, 0.0015], ["S", 0.6658, 0.4954, 0.1217], ["W", 0.9979, 0.3268, 0.0607], ["S", 0.6649, 0.994, 0.9989], ["S", 0.6617, 0.9922, 0.1179], ["O", 0.2048, 0.3848, 0.5883], ["Mg", 0.6691, 0.7699, 0.326], ["O", 0.6997, 0.5112, 0.6375], ["O", 0.8907, 0.6776, 0.5848], ["O", 0.845, 0.897, 0.601], ["P", 0.8419, 0.3753, 0.8262], ["O", 0.6584, 0.7668, 0.4002], ["O", 0.3158, 0.2675, 0.5389], ["P", 0.5982, 0.6491, 0.742], ["O", 0.2842, 0.0333, 0.5875], ["P", 0.0602, 0.7719, 0.708], ["O", 0.524, 0.0885, 0.2705], ["O", 0.2547, 0.3436, 0.9019], ["P", 0.3195, 0.3481, 0.5868], ["O", 0.0139, 0.617, 0.6885], ["Mg", 0.3438, 0.4051, 0.3167], ["Mg", 0.671, 0.5826, 0.2498], ["P", 0.7849, 0.5176, 0.588], ["O", 0.663, 0.7361, 0.6944], ["O", 0.9527, 0.3842, 0.3824], ["O", 0.3422, 0.6667, 0.3926], ["O", 0.6054, 0.2965, 0.7319], ["O", 0.2051, 0.5146, 0.3142], ["O", 0.4073, 0.6638, 0.5491], ["P", 0.3337, 0.6516, 0.3331], ["O", 0.2212, 0.1161, 0.4497], ["O", 0.9861, 0.9762, 0.7997], ["O", 0.3331, 0.7971, 0.8216], ["O", 0.1749, 0.8774, 0.6714], ["O", 0.4521, 0.5182, 0.4877], ["P", 0.565, 0.1582, 0.3237], ["P", 0.6891, 0.8874, 0.4396], ["Mg", 0.1305, 0.7669, 0.4811], ["O", 0.556, 0.2919, 0.3231], ["O", 0.3388, 0.2835, 0.6371], ["Mg", 0.2024, 0.0824, 0.6624], ["O", 0.7621, 0.0177, 0.2119], ["O", 0.0236, 0.0958, 0.5512], ["P", 0.444, 0.0772, 0.5799], ["O", 0.8077, 0.5075, 0.3928], ["Mg", 0.0187, 0.8105, 0.2666], ["O", 0.2488, 0.4654, 0.8244], ["O", 0.4979, 0.1331, 0.5259], ["Mg", 0.3857, 0.8956, 0.2543], ["O", 0.0314, 0.4026, 0.6707], ["O", 0.6988, 0.0132, 0.4104], ["O", 0.8499, 0.4236, 0.595], ["P", 0.8307, 0.1024, 0.8642], ["Mg", 0.3591, 0.3196, 0.4558], ["Mg", 0.6394, 0.3135, 0.4965], ["P", 0.0366, 0.1044, 0.3215], ["O", 0.9518, 0.1767, 0.3033], ["O", 0.3354, 0.7857, 0.3165], ["Mg", 0.8548, 0.1655, 0.3737], ["Mg", 0.1745, 0.065, 0.5236], ["O", 0.419, 0.4352, 0.3876], ["Mg", 0.5303, 0.3727, 0.6719], ["O", 0.5819, 0.068, 0.7651], ["O", 0.4602, 0.6387, 0.3151], ["O", 0.1969, 0.7144, 0.5407], ["O", 0.5418, 0.1852, 0.6201], ["O", 0.7464, 0.1895, 0.6913], ["Mg", 0.7488, 0.2323, 0.6186], ["O", 0.7419, 0.6288, 0.3295], ["Mg", 0.2062, 0.5582, 0.5712], ["Mg", 0.7914, 0.7303, 0.6451], ["O", 0.7222, 0.3986, 0.8383], ["O", 0.9904, 0.9618, 0.2948], ["P", 0.6498, 0.8856, 0.24], ["Mg", 0.7892, 0.1591, 0.2654], ["Mg", 0.5242, 0.8784, 0.7944], ["O", 0.5033, 0.8362, 0.2176], ["P", 0.8759, 0.6517, 0.3588], ["P", 0.1214, 0.5549, 0.6832], ["O", 0.6915, 0.4683, 0.5406], ["O", 0.683, 0.7638, 0.2423], ["O", 0.4801, 0.4303, 0.2588], ["P", 0.9394, 0.0577, 0.6003], ["O", 0.4674, 0.4923, 0.5842], ["O", 0.44, 0.9351, 0.5854], ["P", 0.2865, 0.3598, 0.8416], ["O", 0.4316, 0.3824, 0.8337], ["O", 0.9791, 0.6426, 0.321], ["Mg", 0.5783, 0.4045, 0.3819], ["P", 0.6745, 0.205, 0.7385], ["O", 0.8634, 0.6518, 0.2261], ["O", 0.8201, 0.9199, 0.4699], ["Mg", 0.4003, 0.8282, 0.5161], ["Mg", 0.0068, 0.465, 0.3116], ["O", 0.899, 0.3702, 0.2491], ["O", 0.5085, 0.4885, 0.7284], ["Mg", 0.8602, 0.8125, 0.5324], ["O", 0.6957, 0.9891, 0.8434], ["O", 0.9287, 0.7846, 0.7032], ["Mg", 0.1967, 0.6007, 0.8038], ["O", 0.3288, 0.8942, 0.4555], ["O", 0.519, 0.2891, 0.4415], ["P", 0.9087, 0.4533, 0.4245], ["O", 0.2031, 0.5881, 0.7319], ["O", 0.1924, 0.2065, 0.3151], ["O", 0.9442, 0.7257, 0.8584], ["Mg", 0.2268, 0.8145, 0.6052], ["O", 0.2139, 0.6411, 0.6381], ["O", 0.005, 0.1851, 0.7543], ["Mg", 0.4369, 0.8801, 0.3996], ["O", 0.095, 0.7815, 0.7647], ["Mg", 0.0189, 0.9661, 0.4338], ["O", 0.0285, 0.5859, 0.4444], ["O", 0.0356, 0.1001, 0.6489], ["O", 0.7209, 0.1991, 0.3315], ["Mg", 0.9091, 0.782, 0.7848], ["O", 0.8174, 0.3023, 0.7724], ["O", 0.9872, 0.5008, 0.8297], ["O", 0.1988, 0.8627, 0.2333], ["O", 0.6618, 0.9322, 0.2972], ["O", 0.8566, 0.1353, 0.6098], ["O", 0.5463, 0.8246, 0.4679], ["O", 0.8391, 0.2537, 0.8634], ["O", 0.9864, 0.0764, 0.379], ["O", 0.1894, 0.112, 0.7363], ["O", 0.7099, 0.6421, 0.7794], ["O", 0.6553, 0.7024, 0.5403], ["O", 0.0386, 0.8732, 0.4979], ["O", 0.9428, 0.7799, 0.3915], ["P", 0.5023, 0.6023, 0.5383], ["Mg", 0.5918, 0.4292, 0.7903], ["O", 0.8105, 0.344, 0.4613], ["O", 0.4715, 0.0599, 0.3676], ["Mg", 0.47, 0.6104, 0.4218], ["O", 0.5227, 0.7097, 0.7728], ["O", 0.1762, 0.2069, 0.8227], ["Mg", 0.9522, 0.2072, 0.6854], ["Mg", 0.3814, 0.0876, 0.4361], ["P", 0.0856, 0.1152, 0.7738], ["H", 0.202, 0.907, 0.2011], ["H", 0.9534, 0.389, 0.2182], ["H", 0.8872, 0.5785, 0.2239], ["H", 0.4809, 0.3431, 0.2624], ["H", 0.3062, 0.3051, 0.9189], ["H", 0.962, 0.6473, 0.8543], ["H", 0.2892, 0.8488, 0.8093], ["H", 0.0321, 0.8042, 0.8698]]}, "structure_after_r2scan": {"lattice_angstrom": [[10.97, 0.0, 0.0], [-5.485, 9.5, 0.0], [0.0, 0.0, 26.015]], "sites_fractional": [["W", 0.1486, 0.5769, 0.064], ["S", 0.8156, 0.2442, 0.0037], ["S", 0.8146, 0.2437, 0.1241], ["W", 0.315, 0.9109, 0.0644], ["S", 0.9815, 0.5768, 0.0037], ["S", 0.9818, 0.5777, 0.1242], ["W", 0.1481, 0.0765, 0.0646], ["S", 0.8142, 0.7429, 0.0032], ["S", 0.8154, 0.7457, 0.1236], ["W", 0.3156, 0.4114, 0.0649], ["S", 0.9833, 0.0787, 0.0036], ["S", 0.9803, 0.0763, 0.1245], ["W", 0.4812, 0.7433, 0.0636], ["S", 0.1491, 0.4103, 0.0044], ["S", 0.1481, 0.4107, 0.1249], ["W", 0.4821, 0.2428, 0.0654], ["S", 0.1484, 0.9107, 0.0039], ["S", 0.1471, 0.9093, 0.124], ["W", 0.6491, 0.5775, 0.0644], ["S", 0.3164, 0.2431, 0.0059], ["S", 0.3147, 0.2434, 0.1253], ["W", 0.8153, 0.9114, 0.0631], ["S", 0.4814, 0.576, 0.004], ["S", 0.4827, 0.5788, 0.1248], ["W", 0.6491, 0.0768, 0.064], ["S", 0.3145, 0.7439, 0.0037], ["S", 0.315, 0.7432, 0.1241], ["W", 0.8152, 0.411, 0.0641], ["S", 0.4817, 0.0776, 0.0043], ["S", 0.4825, 0.0757, 0.1251], ["W", 0.9803, 0.7431, 0.0637], ["S", 0.6475, 0.4097, 0.0044], ["S", 0.6496, 0.4114, 0.125], ["W", 0.9815, 0.2437, 0.0643], ["S", 0.648, 0.9107, 0.0028], ["S", 0.6493, 0.91, 0.1224], ["O", 0.2048, 0.4123, 0.5848], ["Mg", 0.726, 0.8416, 0.3265], ["O", 0.7084, 0.5331, 0.6296], ["O", 0.8941, 0.7138, 0.5792], ["O", 0.8283, 0.9268, 0.6034], ["P", 0.8449, 0.376, 0.8182], ["O", 0.6837, 0.8096, 0.4013], ["O", 0.3158, 0.2959, 0.5346], ["P", 0.5823, 0.6458, 0.736], ["O", 0.3171, 0.064, 0.5797], ["P", 0.0528, 0.7984, 0.7029], ["O", 0.4968, 0.1064, 0.2706], ["O", 0.2897, 0.358, 0.9047], ["P", 0.3161, 0.3709, 0.584], ["O", 0.0048, 0.6405, 0.6847], ["Mg", 0.3382, 0.3852, 0.3212], ["Mg", 0.6335, 0.6191, 0.2564], ["P", 0.7959, 0.5516, 0.5798], ["O", 0.6418, 0.7357, 0.6886], ["O", 0.9738, 0.4306, 0.3745], ["O", 0.3863, 0.7179, 0.3811], ["O", 0.6105, 0.3074, 0.7242], ["O", 0.2416, 0.504, 0.3223], ["O", 0.4195, 0.6952, 0.5511], ["P", 0.3602, 0.6601, 0.3249], ["O", 0.2252, 0.1304, 0.4506], ["O", 0.9856, 0.977, 0.8041], ["O", 0.3294, 0.7955, 0.8128], ["O", 0.1629, 0.9063, 0.6653], ["O", 0.4623, 0.552, 0.4871], ["P", 0.5564, 0.1759, 0.3223], ["P", 0.7068, 0.9239, 0.4419], ["Mg", 0.1464, 0.7949, 0.4808], ["O", 0.5397, 0.3052, 0.328], ["O", 0.3264, 0.2971, 0.633], ["Mg", 0.1652, 0.1106, 0.6611], ["O", 0.7552, 0.0683, 0.2148], ["O", 0.0618, 0.1001, 0.5767], ["P", 0.4762, 0.1064, 0.5815], ["O", 0.8195, 0.5389, 0.3928], ["Mg", 0.9889, 0.8214, 0.2648], ["O", 0.2554, 0.4591, 0.8261], ["O", 0.5468, 0.1458, 0.5284], ["Mg", 0.3666, 0.9085, 0.256], ["O", 0.9942, 0.4134, 0.6636], ["O", 0.7105, 0.0489, 0.4137], ["O", 0.8761, 0.471, 0.5835], ["P", 0.8384, 0.1061, 0.8502], ["Mg", 0.3743, 0.3479, 0.4594], ["Mg", 0.6604, 0.3267, 0.4945], ["P", 0.0225, 0.114, 0.3249], ["O", 0.9532, 0.1987, 0.3057], ["O", 0.2891, 0.7333, 0.2966], ["Mg", 0.8547, 0.2078, 0.3735], ["Mg", 0.1945, 0.0886, 0.5284], ["O", 0.4317, 0.4567, 0.3898], ["Mg", 0.5355, 0.3788, 0.6616], ["O", 0.5725, 0.0737, 0.7577], ["O", 0.4988, 0.6733, 0.3065], ["O", 0.2169, 0.7555, 0.5425], ["O", 0.5625, 0.228, 0.619], ["O", 0.7413, 0.1869, 0.6839], ["Mg", 0.8071, 0.2922, 0.6177], ["O", 0.7524, 0.667, 0.3331], ["Mg", 0.2153, 0.5911, 0.57], ["Mg", 0.7795, 0.75, 0.6405], ["O", 0.7297, 0.4078, 0.8277], ["O", 0.9461, 0.9613, 0.3021], ["P", 0.6489, 0.9278, 0.2412], ["Mg", 0.8242, 0.2262, 0.2629], ["Mg", 0.522, 0.8829, 0.7859], ["O", 0.5014, 0.872, 0.2185], ["P", 0.886, 0.686, 0.3603], ["P", 0.0978, 0.5645, 0.6796], ["O", 0.7043, 0.4964, 0.5318], ["O", 0.6986, 0.8177, 0.237], ["O", 0.4642, 0.435, 0.2581], ["P", 0.9327, 0.0854, 0.6062], ["O", 0.4679, 0.5117, 0.5833], ["O", 0.4641, 0.9637, 0.5956], ["P", 0.3003, 0.3592, 0.8438], ["O", 0.44, 0.3774, 0.8293], ["O", 0.9896, 0.6835, 0.3212], ["Mg", 0.5929, 0.4269, 0.3858], ["P", 0.6685, 0.2072, 0.7302], ["O", 0.8247, 0.6551, 0.2306], ["O", 0.8359, 0.9582, 0.4742], ["Mg", 0.4263, 0.8714, 0.5202], ["Mg", 0.0751, 0.5452, 0.3105], ["O", 0.9486, 0.4339, 0.2525], ["O", 0.5031, 0.4861, 0.7215], ["Mg", 0.8691, 0.8539, 0.535], ["O", 0.7057, 0.9927, 0.8269], ["O", 0.9184, 0.8065, 0.6993], ["Mg", 0.208, 0.5934, 0.8001], ["O", 0.3451, 0.9209, 0.4568], ["O", 0.5239, 0.3022, 0.4442], ["P", 0.9242, 0.4844, 0.42], ["O", 0.1633, 0.562, 0.7294], ["O", 0.1792, 0.1885, 0.3146], ["O", 0.9372, 0.7188, 0.8517], ["Mg", 0.2492, 0.8528, 0.6078], ["O", 0.2051, 0.6561, 0.639], ["O", 0.9925, 0.1956, 0.7754], ["Mg", 0.4727, 0.9159, 0.4059], ["O", 0.0934, 0.808, 0.7585], ["Mg", 0.021, 0.9901, 0.4345], ["O", 0.0393, 0.6114, 0.4454], ["O", 0.9886, 0.1286, 0.6625], ["O", 0.7164, 0.2264, 0.3257], ["Mg", 0.8979, 0.7857, 0.7817], ["O", 0.8192, 0.3027, 0.763], ["O", 0.9929, 0.4959, 0.8226], ["O", 0.1883, 0.9137, 0.2434], ["O", 0.6544, 0.9608, 0.2994], ["O", 0.8715, 0.173, 0.5869], ["O", 0.5624, 0.8548, 0.4696], ["O", 0.8285, 0.2506, 0.8546], ["O", 0.9833, 0.1011, 0.383], ["O", 0.1702, 0.1355, 0.7368], ["O", 0.6986, 0.6483, 0.7734], ["O", 0.664, 0.724, 0.5433], ["O", 0.0524, 0.9045, 0.4987], ["O", 0.9543, 0.8084, 0.396], ["P", 0.5098, 0.6293, 0.5391], ["Mg", 0.5947, 0.4332, 0.7823], ["O", 0.8239, 0.3601, 0.4519], ["O", 0.4742, 0.0707, 0.3667], ["Mg", 0.4916, 0.642, 0.419], ["O", 0.4985, 0.6986, 0.7664], ["O", 0.1828, 0.2012, 0.8306], ["Mg", 0.9476, 0.2475, 0.7082], ["Mg", 0.3854, 0.1048, 0.4311], ["P", 0.081, 0.122, 0.7828], ["H", 0.2237, 0.0141, 0.2421], ["H", 0.9873, 0.4667, 0.2188], ["H", 0.8387, 0.5754, 0.2354], ["H", 0.4826, 0.3576, 0.2572], ["H", 0.3325, 0.3083, 0.92], ["H", 0.9584, 0.6432, 0.8465], ["H", 0.2791, 0.8426, 0.8021], ["H", 0.0254, 0.8, 0.8615]]}, "definitions": "The barrier for holes is the channel's valence edge less the insulator's, and that for electrons is the insulator's conduction edge less the channel's. By our own rule, the glass's valence edge passes over one filled level for every 20 anions, which in oxides usually puts it 0.2 to 0.7 eV under the highest, and with nitrogen can put it further. Its conduction edge passes over up to as many empty levels that are spread over fewer than ten atoms.", "run_times": ["r²SCAN and HSE06 on the channel in our DFT code, 2 runs (3 to 12 atoms): 22 to 28 s each on 16 vCPUs (AMD EPYC, Intel Xeon).", "melt, quench and vibrations of the glass with PET-MAD, 6 runs (117 atoms): 2,552 to 2,746 s each on 4 vCPUs (AMD EPYC).", "r²SCAN relaxation of the glass in our DFT code, 6 runs (117 atoms): 123 to 1,277 s each on 16 vCPUs (AMD EPYC, Intel Xeon).", "levels of the glass in our DFT code, once with HSE06 and twice with dielectric-dependent PBE0, 6 runs (117 atoms): 252 to 378 s each on 16 vCPUs (AMD EPYC, Intel Xeon).", "melt and quench of the film with PET-MAD, 16 runs (142 atoms): 2,325 to 3,486 s each on 4 vCPUs (AMD EPYC).", "relaxation of the sheet on the film with PET-MAD and D3, 16 runs (178 atoms): 477 to 823 s each on 4 vCPUs (AMD EPYC, Intel Xeon).", "r²SCAN+rVV10 relaxation of the stack in our DFT code, 16 runs (178 atoms): 69 to 253 s each on 16 vCPUs (AMD EPYC, Intel Xeon)."]}